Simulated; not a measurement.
{"formula": "BaScPt2Al", "space_group": "I-4m2", "property": "optical response and colour of a metal", "method": {"name": "r²SCAN", "program": "dft", "known_error": "In our tests on 21 metals, its reflectance near 633 nm missed the measured one by 4 percentage points in the median, but by 19 to 28 in copper, TiN and AuAl₂, and in an earlier test by 38 in VN."}, "notes": ["The spectrum is that of independent particles, without local fields or spin–orbit coupling. The free electrons' damping isn't calculated, but taken as 0.1 eV. The transitions between bands are smeared by 0.1 eV, and their lifetimes, which would smooth peaks and dips, are left out.", "A reflectance is a flat surface's at normal incidence, and the colour is that of its mirror reflection in daylight. They and ε are means over polarisations. The film is free-standing and has that mean ε, and the sunlight is AM1.5G. The sphere is far smaller than the wavelength, and a value for a range is a mean over photon energy. The dip is the lowest clear local minimum from 390 to 750 nm, and its place is only rough.", "The lowest plasmon is taken as the first energy at which ε₁ rises through zero with an ε₂ under 2, or under 5 if that zero is sharp. The strongest peak of energy loss can lie far higher. Over 8 eV ε₁ often grazes zero, so the plasmon can be many eV wide, and another zero could have counted. Its energy hasn't been tested against measurement."], "values": {"unscreened_plasma_energy_of_free_electrons_eV": 3.77, "least_unscreened_plasma_energy_over_polarisations_eV": 3.34, "polarisation_of_plasmon_and_onset": "across c", "lowest_plasmon_eV": 12.12, "interband_onset_eV": null, "reflectance_percent": {"450 nm": 35, "550 nm": 49, "633 nm": 55, "650 nm": 54}, "permittivity_at_633_nm": {"ε1": -3.1, "ε2": 17}, "dip_in_reflectance": {"wavelength_nm": 460, "reflectance_percent": 35}, "interband_ε2": {"0.5 eV": 67, "0.75 eV": 28, "1 eV": 25, "1.25 eV": 23, "1.5 eV": 17, "2 eV": 16, "3 eV": 12, "5 eV": 7.6}, "plasmonic_quality_−ε1/ε2_at_633_nm": 0.18, "colour_CIELAB": {"L*": 75, "a*": 5, "b*": 15, "C*": 16}, "sunlight_absorbed_by_an_opaque_piece_percent": 46, "daylight_through_a_10_nm_film_percent": 38, "width_of_hyperbolic_range_eV": 0.0, "absorption_of_a_small_sphere_in_water_um2_per_um3": {"400 to 700 nm": 20, "700 to 1350 nm": 7.4}, "mean_interband_ε2_from_800_to_2500_nm": 27}, "structure": {"cell": {"a": 4.338, "c": 11.98}, "sites": [["Ba", "2a", 0, 0, 0], ["Sc", "2c", 0, 0.5, 0.25], ["Pt", "4e", 0, 0, 0.3776], ["Al", "2d", 0, 0.5, 0.75]], "relaxed_in": "r²SCAN", "starting_structure": "a calculated one from the Alexandria database"}, "ground_state": {"method": "r²SCAN", "program": "dft", "energy_above_hull_meV_per_atom": 80, "magnetic_order": "none"}, "notes_on_the_results": {"notes": ["The free electrons' plasma energy is 3.77 eV (4.0 across c and 3.3 along c). The plasmon is given for light polarised across c, where the crystal conducts best. That polarisation's ε₁ first rises through zero at 2.40 eV, but with an ε₂ of 6.7 that is too damped to count as a plasmon. The lowest zero that is sharp, or has little loss, is the plasmon at 12.12 eV.", "Up to 8 eV, the mean ε₂ of the transitions between bands has a local peak of 13 at 3.1 eV. For light polarised across c, the ε₂ of the transitions between bands is already over 1 at 0.3 eV, the lowest energy that is looked at, so no onset is given. A clear window, in which it stays under 1 just above the plasmon, is looked for only where the plasmon lies under 5 eV.", "Between 0.5 and 5 eV, a small sphere of it in water absorbs with its most prominent peak at 2.32 eV, where its cross-section for each volume is 29 μm² per μm³ and ε is −1.7 + 6.9i for the polarisation that absorbs most. By 5 eV that cross-section has risen further, to 58. The sphere's plasmon needs ε₁ near −3.5 and a small ε₂.", "From 3.16 eV to 4.35 eV, ε₁ is negative for one polarisation and positive for another, and that is the widest of several such stretches. But to count as hyperbolic it has to be larger in size than ε₂ in both, and no such range is 0.05 eV wide. Within that stretch it comes nearest at 3.80 eV, where ε is 2.9 + 8.7i across c and −5.0 + 8.2i along c."]}, "run_times": {"this_property": ["r²SCAN single point with independent-particle optics (5 atoms, 512 k-points, 85 bands, k·p interpolation between the k-points): 57 s on 4 vCPUs (AMD EPYC)."]}}